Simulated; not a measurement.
{"formula": "LaH2", "space_group": "Fm-3m", "property": "relaxed structure and ground state", "method": {"name": "BLYP", "program": "dft", "in_general": "The crystal is relaxed with density functional theory in a plane-wave PAW code, using BLYP, a GGA functional, with spin. DFT starts from a learned potential's guess (PET-MAD or PET-OMat) where that lies near the starting structure, and from the starting structure too where the guess goes far. A few collinear magnetic orders are tried wherever a moment survives, and the relaxation keeps the starting symmetry unless such an order lowers it. All this is at 0 K, for perfectly ordered crystals, without zero-point energy, spin–orbit coupling, a Hubbard U or long-range dispersion forces."}, "structure": {"cell": {"a": 5.736}, "sites": [["La", "4a", 0, 0, 0], ["H", "8c", 0.25, 0.25, 0.25]], "relaxed_in": "BLYP", "starting_structure": "a measured one from the Crystallography Open Database", "before_relaxation": {"space_group": "Fm-3m", "cell": {"a": 5.658}, "sites": [["La", "4a", 0, 0, 0], ["H", "8c", 0.25, 0.25, 0.25]]}}, "values": {"volume_Å3_per_atom": 15.72, "density_g_per_cm3": 4.96, "formation_energy_eV_per_atom": -0.638, "band_gap_eV": 0.0, "magnetic_order": "none"}, "measured": ["Measured at an unlisted temperature: a = 5.658 Å (Zeitschrift für Physikalische Chemie (Frankfurt Am Main) 114, 45, 1979; COD 1538926). The relaxed volume is 4.2% larger."], "notes_on_the_results": {"notes": ["Relaxed LaH₂: space group Fm-3m, 3 atoms in the primitive cell, 15.72 Å³ per atom, 4.96 g/cm³", "Neighbours: La has 8 H at 2.48 Å [LaH₈ cube]. H has 4 La at 2.48 Å.", "Formation energy: −0.638 eV per atom, from double hcp La (space group P6_3/mmc) and H₂ molecules.", "Magnetism: no moments. No lower state came from starting with parallel spins.", "Band gap (BLYP): none, so it is a metal. The density of states at the Fermi level, averaged over about 0.1 eV, is 0.36 per eV per atom."]}, "run_times": {"this_calculation": ["BLYP single point, 4 runs (3 atoms): from 3 s (9×9×9 k-mesh, light settings) to 4 s (9×9×9 k-mesh, spin-polarised, light settings) on 4 vCPUs, summing to 15 s.", "BLYP relaxation, 2 runs (3 atoms, 4 steps): 5 s (9×9×9 k-mesh) and 7 s (16×16×16 k-mesh) on 4 vCPUs.", "BLYP single point with band energies (3 atoms, 1,024 k-points, bands at 145 k-points): 4 s on 4 vCPUs (AMD EPYC).", "Together these used 2.1 vCPU-minutes."]}}